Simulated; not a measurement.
{"material": "amorphous SiO₂/largely crystalline HfO₂ with an oxide layer of 50% Dy and 50% Zr, at 10.9×10¹⁴ cations/cm²", "family": "thinner and thicker dipole layers between amorphous silica and largely crystalline hafnia", "design": {"dopant": "Dy", "codopant": "Zr", "share": 50, "cations": 12}, "added_cations_1e14_per_cm2": {"Dy": 5.44, "Zr": 5.44}, "method": "Learned potentials made this structure. NEP89 quenched the two films, and PET-MAD relaxed them, and then, with every mass set to 25 u, melted the middle of the stack at 5000 K, held it at 3200 K for 4.5 ps, cooled it to 1400 K in 9 ps and then to 100 K, and relaxed it. r²SCAN in our DFT code at 500 eV (PAW, Γ point, dipole correction) then relaxed it for up to 12 steps, towards 0.12 eV/Å. Atoms tagged 0 stayed where the potentials put them, and those tagged 2 moved as one body. The undoped stacks' and crystalline oxides' values were calculated beforehand in our DFT code, with the same PAW files. A threshold shift is the vacuum step of a blank, which is the same stack with a layer of HfO₂, less this stack's. The learned potential is poor for open 4f shells, so it melted Y in place of Dy, and only the DFT relaxation tells the two apart. There Dy is trivalent, with its 4f electrons held in the core, so their levels are left out of the gap. The blank's layer has as many cations as this one. What HSE06 adds to the blank is taken from a blank with eight. No cell was tested for whether bonds still join the silica to the hafnia.", "check_against_measurements": "At this dose the method failed its check. With La, Al and Y, mean shifts from the blank were 0.37 V off, where predicting no shift gives 0.29, though the three came out in the measured order. From the stack with no layer, which wasn't the check's zero, they were 0.20 V off. The measured values were interpolated or scaled from other doses, and the other elements and quantities are unchecked at this one. Measured with Dy alone, in other stacks: about −0.25 V from a 1 nm cap, of which an unknown share reached the interface (Van Elshocht et al., Journal of Vacuum Science and Technology B 27, 209, 2009). No measured shift was compared for Zr.", "limits": "There is no silicon channel, gate metal or fixed charge, and the layer was put at the interface by hand. The potentials have no explicit long-range electrostatics. PET-MAD's energies favour large dipoles more than r²SCAN's do, so it probably exaggerates differences between layers. The slab's free faces can set its gap. The melt's height is fixed by an assumed volume for each oxide, which the added thickness mostly repeats.", "note": "This is one small glass. Its step scatters from glass to glass by 0.6 to 1.2 V, depending on the layer, so only the mean of many is a prediction. A state's shares are as our DFT code divides it among the atoms, and another division would give other shares.", "caution": "Some of these results are doubtful; see the notes after them.", "zero_of_the_shifts": "The blank only adds HfO₂ to HfO₂, which should shift nothing, yet its vacuum step lies 0.41 ± 0.05 V from that of the stack with no layer, for an unknown cause. So the zero of these shifts is unsure by about that much, and those from the blank were mostly more negative than the measured ones. This layer's mean shift is negative from the blank and positive from the stack with no layer, so the calculation doesn't show which way it moves a threshold.", "threshold_shift_of_all_cells_V": {"mean": -0.297, "standard_error": 0.068, "cells": 128, "mean_from_the_stack_with_no_layer": 0.113}, "r2SCAN": {"vacuum_step_hafnia_less_silica_eV": -2.383, "slab_gap_eV": 3.749, "highest_filled_state_shares": {"O": 0.94, "Si": 0.01, "Hf": 0.0, "Zr": 0.03, "Dy": 0.02}, "lowest_empty_state_shares": {"O": 0.39, "Si": 0.0, "Hf": 0.61, "Zr": 0.0, "Dy": 0.0}, "threshold_shift_V": 0.579, "largest_force_left_eV_per_angstrom": 0.173, "dopants": {"Dy": {"effective_coordination_number": 5.11, "oxygen_bond_angstrom": 2.267, "share_of_its_oxygens_on_Si": 0.36, "share_of_its_oxygens_on_Hf": 0.25}, "Zr": {"effective_coordination_number": 5.05, "oxygen_bond_angstrom": 2.068, "share_of_its_oxygens_on_Si": 0.26, "share_of_its_oxygens_on_Hf": 0.26}}, "Si_O_Si_bridges": 42, "oxygens_on_one_Si": 12, "O_O_bonds": 0}, "structure_from_the_learned_potentials": {"cell_angstrom": [10.5, 10.5, 31.0], "elements": "O O Si O O O O O O Si Si O Si Si Si O O O Si O O O Si O O O Si Si O O Si O O O Si O Si O O Si O O O O O Si O Si O Si Si O O Si Si Si O O O O O Si O O O O Si Si O O O O Hf Hf O Hf O O Hf O Hf O O Hf Hf O Hf O Hf O O O O O O Hf O O O O O Hf O Hf O O Hf Hf O O Hf O O O O O O O O O Hf O O O O Hf O O Hf Hf Hf O O Hf O Hf Hf O O O O O Hf O Zr Dy O Dy O Dy Dy O O O O O O Dy Zr O O O O Zr Zr O O O O O O O O O Zr Dy Zr", "tags": "100001000111110101000100000111101001000111011101100111001001000100101010111212121111222121222211111122111121212122212122121122121111222222221122111111111111111111111111111111111", "positions_angstrom": [[5.192, 4.346, 10.401], [2.27, 1.735, 8.606], [4.449, 5.534, 6.409], [8.019, 7.15, 5.416], [8.524, 3.012, 6.641], [10.16, 5.611, 10.549], [5.318, 6.712, 5.668], [0.569, 9.319, 8.856], [6.514, 10.289, 7.906], [2.632, 0.71, 9.867], [2.655, 7.468, 12.041], [5.712, 8.485, 9.789], [1.531, 2.724, 14.652], [2.746, 5.689, 14.635], [6.81, 8.898, 8.724], [9.317, 5.338, 13.325], [5.598, 1.404, 6.043], [8.324, 9.056, 9.358], [6.651, 0.181, 6.308], [6.735, 7.722, 7.614], [9.37, 0.597, 8.06], [4.447, 0.895, 13.483], [8.494, 4.187, 7.753], [1.124, 5.967, 8.532], [9.398, 8.479, 7.107], [2.342, 7.92, 7.385], [1.857, 1.486, 7.018], [10.174, 3.956, 10.257], [3.886, 1.325, 10.723], [1.675, 6.458, 15.594], [8.617, 4.002, 12.662], [7.057, 4.287, 8.454], [6.678, 6.024, 14.81], [2.818, 5.676, 6.315], [5.484, 4.293, 8.798], [1.5, 0.409, 10.966], [4.62, 2.615, 6.541], [8.17, 0.663, 5.872], [8.886, 5.684, 7.337], [5.491, 8.676, 11.376], [7.102, 9.982, 14.426], [6.463, 7.718, 12.169], [1.88, 10.378, 6.787], [3.925, 8.423, 11.731], [1.325, 3.958, 10.224], [1.256, 5.609, 10.079], [4.791, 5.529, 8.004], [5.563, 4.877, 14.767], [5.945, 2.334, 12.004], [1.972, 9.331, 8.02], [1.638, 6.504, 7.065], [9.501, 3.227, 11.518], [1.895, 4.297, 14.243], [5.861, 3.978, 11.829], [9.27, 1.555, 6.737], [6.573, 7.714, 5.994], [2.405, 6.426, 10.808], [0.367, 1.914, 6.46], [4.869, 4.063, 5.809], [8.147, 3.019, 13.805], [4.868, 2.918, 8.143], [9.285, 6.987, 6.455], [3.149, 9.836, 9.012], [7.341, 4.632, 11.832], [9.59, 3.572, 8.781], [6.321, 9.27, 5.522], [4.914, 1.04, 11.916], [9.541, 9.507, 8.363], [1.138, 1.746, 13.484], [3.066, 2.214, 6.221], [5.149, 4.456, 13.21], [0.346, 6.641, 6.063], [4.916, 4.382, 21.428], [8.284, 4.591, 21.464], [1.054, 2.926, 20.568], [3.172, 0.798, 24.047], [4.835, 5.759, 19.964], [8.422, 9.889, 23.568], [4.972, 9.727, 21.336], [6.67, 7.484, 25.581], [10.094, 1.538, 20.122], [2.626, 10.263, 17.154], [8.369, 5.73, 19.817], [6.742, 1.826, 20.217], [10.171, 6.045, 24.058], [3.168, 4.671, 25.532], [8.425, 3.38, 25.154], [6.524, 7.074, 18.077], [4.923, 8.632, 25.152], [10.241, 7.307, 17.993], [1.423, 7.161, 23.766], [4.92, 1.916, 23.761], [4.922, 7.163, 23.763], [3.169, 9.921, 25.515], [4.393, 8.731, 16.031], [8.394, 9.547, 21.415], [3.225, 0.558, 21.762], [8.355, 0.423, 19.926], [6.653, 0.542, 21.91], [10.232, 8.472, 21.556], [10.17, 7.483, 25.581], [3.172, 6.044, 24.058], [2.784, 2.367, 18.292], [1.513, 4.608, 21.502], [3.177, 3.372, 21.718], [7.024, 2.603, 18.284], [6.671, 6.048, 24.055], [2.934, 1.973, 20.264], [10.175, 2.231, 25.574], [4.811, 8.313, 19.698], [8.422, 8.635, 25.153], [6.639, 5.817, 21.876], [8.427, 4.64, 23.575], [1.426, 1.915, 23.756], [1.417, 9.887, 23.568], [6.611, 3.31, 21.637], [6.674, 9.927, 25.524], [3.176, 5.865, 21.946], [4.927, 9.888, 23.569], [10.176, 4.673, 25.532], [1.462, 9.63, 21.383], [3.172, 2.228, 25.581], [6.599, 8.506, 21.569], [4.841, 2.876, 19.882], [4.917, 4.637, 23.575], [4.921, 3.38, 25.156], [8.407, 8.174, 19.864], [6.672, 4.674, 25.526], [3.21, 7.112, 20.31], [6.612, 7.023, 20.085], [10.246, 7.093, 20.0], [10.158, 5.579, 21.82], [8.42, 7.164, 23.764], [10.174, 0.796, 24.048], [6.672, 2.234, 25.577], [1.422, 8.631, 25.152], [6.672, 0.798, 24.049], [3.174, 7.481, 25.584], [10.171, 9.925, 25.523], [8.423, 1.915, 23.761], [10.198, 0.492, 21.897], [1.561, 8.277, 19.798], [1.424, 3.38, 25.154], [1.422, 4.636, 23.573], [8.365, 7.082, 17.243], [4.866, 2.678, 17.441], [8.269, 1.393, 15.918], [1.384, 8.566, 16.486], [3.042, 6.54, 13.324], [7.931, 7.183, 13.493], [6.602, 1.599, 14.416], [1.341, 8.321, 12.266], [1.4, 0.49, 19.8], [10.117, 2.088, 18.168], [5.919, 3.525, 15.64], [9.723, 9.747, 13.604], [5.265, 0.843, 16.443], [5.676, 9.274, 17.644], [8.775, 9.935, 15.418], [5.342, 0.351, 19.638], [8.747, 2.931, 20.522], [9.232, 7.46, 15.383], [0.077, 10.284, 16.574], [3.765, 10.401, 15.268], [1.357, 1.314, 17.175], [8.819, 4.925, 16.782], [2.667, 1.986, 15.606], [2.029, 9.643, 14.548], [4.1, 5.301, 15.42], [1.541, 5.801, 19.912], [3.227, 8.544, 21.718], [5.826, 10.254, 11.622], [0.344, 3.003, 15.794], [7.799, 9.034, 17.017], [0.961, 10.236, 12.852], [10.31, 5.286, 15.238], [8.62, 2.908, 17.09]]}, "structure_after_r2SCAN": {"cell_angstrom": [10.5, 10.5, 31.0], "elements": "O O Si O O O O O O Si Si O Si Si Si O O O Si O O O Si O O O Si Si O O Si O O O Si O Si O O Si O O O O O Si O Si O Si Si O O Si Si Si O O O O O Si O O O O Si Si O O O O Hf Hf O Hf O O Hf O Hf O O Hf Hf O Hf O Hf O O O O O O Hf O O O O O Hf O Hf O O Hf Hf O O Hf O O O O O O O O O Hf O O O O Hf O O Hf Hf Hf O O Hf O Hf Hf O O O O O Hf O Zr Dy O Dy O Dy Dy O O O O O O Dy Zr O O O O Zr Zr O O O O O O O O O Zr Dy Zr", "tags": "100001000111110101000100000111101001000111011101100111001001000100101010111212121111222121222211111122111121212122212122121122121111222222221122111111111111111111111111111111111", "positions_angstrom": [[5.214, 4.407, 10.406], [2.27, 1.735, 8.606], [4.449, 5.534, 6.409], [8.019, 7.15, 5.416], [8.524, 3.012, 6.641], [10.247, 5.588, 10.564], [5.318, 6.712, 5.668], [0.569, 9.319, 8.856], [6.514, 10.289, 7.906], [2.671, 0.722, 9.83], [2.734, 7.44, 11.982], [5.759, 8.449, 9.823], [1.453, 2.713, 14.55], [2.863, 5.68, 14.61], [6.81, 8.898, 8.724], [9.453, 5.374, 13.185], [5.598, 1.404, 6.043], [8.329, 9.055, 9.363], [6.651, 0.181, 6.308], [6.735, 7.722, 7.614], [9.37, 0.597, 8.06], [4.366, 0.983, 13.386], [8.494, 4.187, 7.753], [1.124, 5.967, 8.532], [9.398, 8.479, 7.107], [2.342, 7.92, 7.385], [1.857, 1.486, 7.018], [10.246, 3.936, 10.228], [3.9, 1.391, 10.657], [1.803, 6.445, 15.584], [8.724, 4.028, 12.576], [7.057, 4.287, 8.454], [6.942, 6.3, 14.886], [2.818, 5.676, 6.315], [5.484, 4.293, 8.798], [1.534, 0.406, 10.919], [4.62, 2.615, 6.541], [8.17, 0.663, 5.872], [8.886, 5.684, 7.337], [5.582, 8.701, 11.41], [7.113, 10.375, 14.037], [6.636, 7.837, 12.22], [1.88, 10.378, 6.787], [4.029, 8.384, 11.782], [1.395, 3.936, 10.16], [1.333, 5.586, 10.058], [4.791, 5.529, 8.004], [5.83, 5.129, 14.766], [5.931, 2.414, 11.988], [1.972, 9.331, 8.02], [1.638, 6.504, 7.065], [9.639, 3.182, 11.514], [2.04, 4.26, 14.224], [5.991, 4.056, 11.778], [9.27, 1.555, 6.737], [6.573, 7.714, 5.994], [2.516, 6.389, 10.752], [0.367, 1.914, 6.46], [4.869, 4.063, 5.809], [8.176, 3.158, 13.777], [4.868, 2.918, 8.143], [9.285, 6.987, 6.455], [3.149, 9.836, 9.012], [7.505, 4.589, 11.623], [9.59, 3.572, 8.781], [6.321, 9.27, 5.522], [4.914, 1.1, 11.851], [9.541, 9.507, 8.363], [1.025, 1.715, 13.395], [3.066, 2.214, 6.221], [5.478, 4.633, 13.217], [0.346, 6.641, 6.063], [4.815, 4.734, 21.184], [8.19, 4.924, 21.247], [0.984, 3.238, 20.32], [3.073, 1.121, 23.807], [4.739, 6.101, 19.719], [8.323, 10.213, 23.329], [4.864, 10.043, 21.091], [6.572, 7.808, 25.342], [9.997, 1.88, 19.906], [2.467, 10.18, 17.0], [8.267, 6.048, 19.613], [6.655, 2.155, 20.047], [10.072, 6.369, 23.819], [3.069, 4.994, 25.292], [8.326, 3.704, 24.915], [6.481, 7.329, 17.842], [4.824, 8.956, 24.913], [9.989, 7.497, 17.714], [1.324, 7.485, 23.526], [4.821, 2.239, 23.522], [4.823, 7.487, 23.524], [3.071, 10.245, 25.275], [4.538, 8.932, 15.807], [8.298, 9.868, 21.197], [3.103, 0.879, 21.542], [8.25, 0.748, 19.735], [6.546, 0.862, 21.702], [10.131, 8.78, 21.308], [10.071, 7.807, 25.341], [3.073, 6.368, 23.819], [2.765, 2.531, 18.068], [1.415, 4.939, 21.242], [3.086, 3.717, 21.478], [6.977, 2.829, 18.134], [6.572, 6.371, 23.816], [2.876, 2.288, 20.046], [10.077, 2.554, 25.335], [4.745, 8.65, 19.44], [8.323, 8.958, 24.914], [6.538, 6.159, 21.645], [8.328, 4.963, 23.336], [1.327, 2.238, 23.517], [1.318, 10.21, 23.328], [6.514, 3.66, 21.427], [6.575, 10.25, 25.285], [3.066, 6.214, 21.689], [4.828, 10.211, 23.329], [10.078, 4.997, 25.293], [1.336, 9.924, 21.115], [3.073, 2.551, 25.342], [6.485, 8.838, 21.343], [4.761, 3.24, 19.665], [4.818, 4.961, 23.336], [4.822, 3.704, 24.917], [8.29, 8.527, 19.662], [6.573, 4.997, 25.287], [3.103, 7.44, 20.018], [6.537, 7.351, 19.85], [10.082, 7.394, 19.704], [10.065, 5.901, 21.59], [8.321, 7.488, 23.524], [10.075, 1.119, 23.809], [6.573, 2.557, 25.338], [1.323, 8.954, 24.913], [6.573, 1.122, 23.81], [3.075, 7.805, 25.345], [10.072, 10.248, 25.284], [8.324, 2.238, 23.522], [10.125, 0.803, 21.661], [1.416, 8.58, 19.518], [1.326, 3.703, 24.915], [1.323, 4.959, 23.334], [8.145, 7.081, 16.721], [4.853, 2.915, 17.312], [8.111, 1.475, 15.822], [1.073, 8.571, 16.261], [3.067, 6.499, 13.265], [8.491, 7.439, 13.086], [6.466, 1.843, 14.329], [1.393, 8.285, 12.125], [1.3, 0.788, 19.509], [10.001, 2.221, 17.943], [6.19, 3.802, 15.682], [9.616, 9.528, 13.277], [5.157, 1.076, 16.257], [5.712, 9.542, 17.402], [8.686, 10.141, 15.107], [5.193, 0.736, 19.456], [8.678, 3.26, 20.352], [9.494, 7.528, 15.122], [-0.028, 10.455, 16.262], [3.638, 10.487, 15.133], [1.296, 1.296, 17.138], [8.858, 5.062, 16.597], [2.526, 1.929, 15.513], [1.971, 9.61, 14.377], [4.286, 5.412, 15.351], [1.447, 6.106, 19.644], [3.111, 8.864, 21.428], [5.804, 10.31, 11.543], [0.238, 3.104, 15.598], [7.694, 9.095, 16.499], [0.925, 10.202, 12.709], [10.424, 5.33, 15.125], [8.519, 3.066, 16.832]]}, "notes_on_the_results": {"known_limit": "Where our DFT code holds a lanthanide's 4f shell in the core, it uses pslibrary's PAW files with an added f projector. That projector was set by agreement with VASP, so a repeat in VASP isn't wholly independent. "}, "run_times": ["melt and quench of 2 cells with the learned potential PET-MAD, 64 runs (177 atoms): 2,281 to 5,021 s each on 4 vCPUs (AMD EPYC, Intel Xeon).", "r²SCAN relaxation in our DFT code, 128 runs (177 atoms): 111 to 1,542 s each on 16 vCPUs (AMD EPYC, Intel Xeon).", "HSE06 single point in our DFT code, 4 runs (177 atoms): 526 to 774 s each on 16 vCPUs (AMD EPYC)."]}